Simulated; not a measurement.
{"formula": "Ta2Nb3B6", "space_group": "Cmmm", "property": "relaxed structure and formation energy", "method": {"name": "r²SCAN", "program": "dft", "known_error": "On alloys and other crystals with few anions or none in our tests, it missed measured formation enthalpies by 0.05 eV per atom and volumes by 1.5% on average. Its competing phases and elements may have used one too. Put on one zero, their energies agreed within 0.13 meV per atom in nine of ten, but about one magnetic run in fifty ended in another state."}, "notes": ["A learned potential took the relaxation's first steps, and DFT finished it. No distortion of lower symmetry was looked for, except any that an order of spins or orbitals brings, so the crystal may be unstable against one.", "The values with spin–orbit coupling rest on a further run, with no atom moved. All the others leave it out.", "The hull is built from a list of measured and predicted phases of these elements, in the same method. Most of those were relaxed by a learned potential and then loosely by DFT, which in a few left the potential's cell as it was.", "In our tests the cohesive energies of 22 transition metals missed by 0.4 eV per atom on average, and a compound carries its elements' errors in proportion.", "The states at the Fermi level are averaged over about 0.1 eV.", "A label such as Nb1 counts that element's sites, in the structure's order.", "The formation energy is relative to bcc Ta, bcc Nb and α-rhombohedral B.", "Our list of phases has no other structure of this formula, so none was compared."], "structure": {"cell": {"a": 3.15, "b": 22.741, "c": 3.297}, "sites": [["Ta", "4i", 0, 0.3055, 0], ["Nb", "2c", 0.5, 0, 0.5], ["Nb", "4j", 0, 0.1145, 0.5], ["B", "4i", 0, 0.0397, 0], ["B", "4i", 0, 0.4179, 0], ["B", "4j", 0, 0.2268, 0.5]], "relaxed_in": "r²SCAN", "before_relaxation": {"source": "a calculated one from the Open Quantum Materials Database", "space_group": "Cmmm", "cell": {"a": 3.162, "b": 22.818, "c": 3.311}, "sites": [["Ta", "4i", 0, 0.3056, 0], ["Nb", "2c", 0.5, 0, 0.5], ["Nb", "4j", 0, 0.1145, 0.5], ["B", "4i", 0, 0.0396, 0], ["B", "4i", 0, 0.4177, 0], ["B", "4j", 0, 0.2268, 0.5]]}}, "values": {"formation_energy_eV_per_atom": -0.853, "energy_above_hull_meV_per_atom": 1, "cohesive_energy_eV_per_atom": 7.43, "band_gap_eV": 0.0, "states_at_fermi_level_per_eV_per_atom": 0.24, "unenhanced_sommerfeld_coefficient_mJ_per_K2_per_mol_of_atoms": 0.57, "density_g_per_cm3": 9.92, "volume_Å3_per_atom": 10.74, "magnetic_order": "none", "formation_energy_with_spin_orbit_eV_per_atom": -0.854, "band_gap_with_spin_orbit_eV": 0.0, "states_at_fermi_level_with_spin_orbit_per_eV_per_atom": 0.25, "dimensions_of_bonding": 3, "is_polar": false, "nearest_neighbours_Å": {"B–B": 1.81, "Nb–B": 2.37, "Ta–B": 2.4}, "neighbours": {"Ta": "7 B (4 at 2.40, 2 at 2.43 and 1 at 2.55 Å), 4 Nb at 2.92 Å and 6 Ta (2 at 2.98, 2 at 3.15 and 2 at 3.30 Å)", "Nb1": "12 B (8 at 2.45 and 4 at 2.49 Å) and 8 Nb (4 at 3.04, 2 at 3.15 and 2 at 3.30 Å)", "Nb2": "7 B (2 at 2.37, 4 at 2.40 and 1 at 2.55 Å), 4 Ta at 2.92 Å and 6 Nb (2 at 3.04, 2 at 3.15 and 2 at 3.30 Å)", "B1": "3 B (1 at 1.81 and 2 at 1.85 Å) and 6 Nb (2 at 2.37 and 4 at 2.45 Å)", "B2": "2 B at 1.85 Å (117° apart), 6 Nb (4 at 2.40 and 2 at 2.49 Å) and 1 Ta at 2.55 Å", "B3": "2 B at 1.90 Å (112° apart), 6 Ta (4 at 2.40 and 2 at 2.43 Å) and 1 Nb at 2.55 Å"}, "lowest_mixture_of_other_formulas": [{"formula": "Nb3B4", "space_group": "Immm", "share_of_atoms": 0.636, "formation_energy_eV_per_atom": -0.837, "structure_is_from": "the Materials Project"}, {"formula": "TaB", "space_group": "Cmcm", "share_of_atoms": 0.364, "formation_energy_eV_per_atom": -0.884, "structure_is_from": "the Materials Project"}], "energy_above_that_mixture_meV_per_atom": 1}, "notes_on_the_results": {"notes": ["The relaxed crystal is itself among the listed phases, one from OQMD.", "No lower state came from starting with parallel spins."]}, "run_times": {"relaxation_and_ground_state": ["The learned potential PET-MAD, first guess at the structure, which DFT may not use (11 atoms): 11 s on 4 vCPUs (AMD EPYC).", "r²SCAN single point, 2 runs (11 atoms): 8 s (432 k-points, light settings) and 11 s (100 k-points, spin-polarised) on 4 vCPUs (Intel Xeon 6975P-C).", "r²SCAN single point, 3 runs (11 atoms): from 6 s (880 k-points) to 8 s (432 k-points, spin-polarised, light settings) on 16 vCPUs, summing to 22 s.", "r²SCAN relaxation, 2 runs (11 atoms): 10 s (880 k-points, 3 steps) and 11 s (495 k-points, 5 steps) on 16 vCPUs.", "r²SCAN single point with band energies (11 atoms, 560 k-points, bands at 429 k-points): 10 s on 16 vCPUs (AMD EPYC).", "r²SCAN single point with density of states (11 atoms, 243 k-points, 1,944-point k-mesh for the density of states): 9 s on 16 vCPUs (Intel Xeon).", "r²SCAN+SOC single point with density of states (11 atoms, 243 k-points, 1,944-point k-mesh for the density of states): 29 s on 16 vCPUs (AMD EPYC).", "Together these used 26 vCPU-minutes."]}}